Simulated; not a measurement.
{"formula": "Ti8Ni3Ag", "space_group": "P4/mmm", "property": "relaxed structure and formation energy", "method": {"name": "r²SCAN", "program": "dft", "known_error": "On magnetic metals in our tests, it missed measured formation enthalpies by 0.08 eV per atom and volumes by 2% on average. Its competing phases and elements may have used any of our builds. Put on one zero, their energies agreed within 0.13 meV per atom in nine of ten, but about one magnetic run in fifty ended in another state."}, "notes": ["A learned potential took the relaxation's first steps, and DFT finished it. No distortion of lower symmetry was looked for, except any that an order of spins or orbitals brings, so the crystal may be unstable against one.", "The hull is built from a list of measured and predicted phases of these elements, in the same method. Most of those were relaxed by a learned potential and then loosely by DFT, which in a few left the potential's cell as it was.", "In our tests the cohesive energies of 22 transition metals missed by 0.4 eV per atom on average, and a compound carries its elements' errors in proportion.", "The states at the Fermi level are averaged over about 0.1 eV.", "A label such as Ti1 counts that element's sites, in the structure's order.", "The formation energy is relative to ω-Ti (lower in r²SCAN than its usual form), ferromagnetic fcc Ni and fcc Ag.", "Our list of phases has no other structure of this formula, so none was compared."], "caution": "Some of these results are doubtful; see the notes after them.", "structure": {"cell": {"a": 2.978, "c": 20.474}, "sites": [["Ti", "2g", 0, 0, 0.1634], ["Ti", "2g", 0, 0, 0.313], ["Ti", "2h", 0.5, 0.5, 0.0748], ["Ti", "2h", 0.5, 0.5, 0.4025], ["Ni", "1a", 0, 0, 0], ["Ni", "2h", 0.5, 0.5, 0.2389], ["Ag", "1b", 0, 0, 0.5]], "relaxed_in": "r²SCAN", "before_relaxation": {"source": "a guess, made by putting other elements into another crystal's structure, and relaxing or resizing it with learned potentials", "space_group": "P4/mmm", "cell": {"a": 2.97, "c": 20.555}, "sites": [["Ti", "2g", 0, 0, 0.1636], ["Ti", "2g", 0, 0, 0.3133], ["Ti", "2h", 0.5, 0.5, 0.0747], ["Ti", "2h", 0.5, 0.5, 0.4024], ["Ni", "1a", 0, 0, 0], ["Ni", "2h", 0.5, 0.5, 0.2386], ["Ag", "1b", 0, 0, 0.5]]}}, "values": {"formation_energy_eV_per_atom": -0.223, "energy_above_hull_meV_per_atom": 0, "cohesive_energy_eV_per_atom": 4.75, "band_gap_eV": 0.0, "states_at_fermi_level_per_eV_per_atom": 0.62, "unenhanced_sommerfeld_coefficient_mJ_per_K2_per_mol_of_atoms": 1.47, "density_g_per_cm3": 6.1, "volume_Å3_per_atom": 15.13, "magnetic_order": "antiferromagnetic", "kind_of_order_is_decided_in_this_method": false, "net_moment_μB_per_formula_unit": 0.0, "dimensions_of_bonding": 3, "is_polar": false, "nearest_neighbours_Å": {"Ti–Ni": 2.6, "Ti–Ti": 2.78, "Ti–Ag": 2.9}, "neighbours": {"Ti1, Ti2 and Ti3": "4 Ni at 2.60 to 2.61 Å and 9 Ti at 2.78 to 3.06 Å", "Ti4": "8 Ti (4 at 2.79 and 4 at 2.98 Å) and 4 Ag at 2.90 Å", "Ni1 and Ni2": "8 Ti at 2.60 to 2.61 Å and 4 Ni at 2.98 Å", "Ag": "8 Ti at 2.90 Å and 4 Ag at 2.98 Å [cuboctahedron]"}, "lowest_mixture_of_other_formulas": [{"formula": "Ti2Ni", "space_group": "Fd-3m", "share_of_atoms": 0.5, "formation_energy_eV_per_atom": -0.28, "structure_is_from": "the Materials Project"}, {"formula": "Ti4NiAg", "space_group": "P4/mmm", "share_of_atoms": 0.5, "formation_energy_eV_per_atom": -0.164, "structure_is_from": "OQMD"}], "energy_above_that_mixture_meV_per_atom": 0}, "notes_on_the_results": {"notes": ["The relaxed crystal is itself among the listed phases, one built by analogy with a form of Zr₈Pd₃Ag.", "The magnetic order is undecided, since the lowest states are too close to rank with confidence. Only some starts reach its moments, and DFT often gives such a metal moments that the real one lacks, so this one's may not be real."]}, "run_times": {"relaxation_and_ground_state": ["The learned potential PET-OMat, first guess at the structure, which DFT may not use (12 atoms): 9 s on 4 vCPUs (AMD EPYC).", "r²SCAN single point, 10 runs (12 atoms): from 12 s (196 k-points, light settings) to 33 s (196 k-points, spin-polarised, light settings) on 4 vCPUs (AMD EPYC), summing to 3.2 min.", "r²SCAN single point, 5 runs (24 atoms, spin-polarised): from 20 s (144 k-points, light settings) to 2.5 min (288 k-points) on 16 vCPUs, summing to 4.9 min.", "r²SCAN relaxation, 2 runs (5 steps): 9 s (12 atoms, 200 k-points) and 2.6 min (24 atoms, 288 k-points, spin-polarised) on 16 vCPUs (AMD EPYC).", "r²SCAN single point with band energies (24 atoms, 288 k-points, bands at 77 k-points, spin-polarised): 2.3 min on 16 vCPUs (AMD EPYC).", "Together these used 2.9 vCPU-hours."]}}